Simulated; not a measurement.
{"formula": "Ca4PdSn8", "space_group": "Pmm2", "property": "plasma frequency and Fermi velocity", "method": {"name": "r²SCAN", "program": "The DFT code and BoltzTraP2 26.3.1", "known_error": "In our tests on 28 metals, its plasma frequencies missed the measured ones by 13% in the median and were mostly too high, most of all in the magnets Fe and FeSn, at 1.7 and 2.6 times the measured."}, "notes": ["BoltzTraP2 interpolated the bands from 1890 irreducible k-points. The sums over the Fermi surface are at 300 K, without spin–orbit coupling. The plasma frequency is Drude's, unscreened. All electrons are taken to have one mean free path λ, which isn't calculated. Correlations that make electrons heavier are left out."], "structure": {"cell": {"a": 4.493, "b": 4.64, "c": 16.766}, "sites": [["Ca", "1a", 0, 0, 0], ["Ca", "1b", 0, 0.5, 0.483], ["Ca", "1c", 0.5, 0, 0.1855], ["Ca", "1d", 0.5, 0.5, 0.6939], ["Pd", "1a", 0, 0, 0.7774], ["Sn", "1a", 0, 0, 0.335], ["Sn", "1a", 0, 0, 0.6223], ["Sn", "1b", 0, 0.5, 0.1564], ["Sn", "1b", 0, 0.5, 0.8611], ["Sn", "1c", 0.5, 0, 0.5087], ["Sn", "1c", 0.5, 0, 0.8604], ["Sn", "1d", 0.5, 0.5, 0.034], ["Sn", "1d", 0.5, 0.5, 0.3323]], "relaxed_in": "r²SCAN", "starting_structure": "a calculated one from the Alexandria database"}, "values": {"plasma_frequency_eV": 4.3, "rms_fermi_velocity_1e5_m_per_s": 6.26, "resistivity_times_mean_free_path_1e-16_ohm_m2": 18.0, "lowest_plasma_frequency_eV": 2.96, "highest_plasma_frequency_eV": 5.14, "resistivity_times_mean_free_path_along_best_axis_1e-16_ohm_m2": 12.7, "resistivity_times_mean_free_path_along_worst_axis_1e-16_ohm_m2": 35.1}, "ground_state": {"method": "r²SCAN", "program": "dft", "energy_above_hull_meV_per_atom": 103, "magnetic_order": "none"}, "notes_on_the_results": {"notes": ["The plasma frequency is 5.14 eV along a, 4.51 along b and 2.96 along c, with a root mean square of 4.30. On their own k-mesh, these sums have 0.49 states per eV and atom at the Fermi level.", "The resistivity times λ is 12.7 × 10⁻¹⁶ Ω m² along a, 16.7 along b and 35.1 along c, with a harmonic mean of 18.0."]}, "run_times": {"this_property": ["r²SCAN single point with band energies, 10 runs (13 atoms, 140 k-points): from 24 s (bands at 48 k-points) to 3.0 min (bands at 945 k-points) on 16 vCPUs (Intel Xeon), summing to 18 min.", "BoltzTraP2, band interpolation and Boltzmann transport, 5 runs (13 atoms, 8 bands): from 4 s (48 irreducible k-points) to 18 s (1,890 irreducible k-points) on 4 vCPUs (AMD EPYC), summing to 43 s.", "Together these used 4.9 vCPU-hours."]}}